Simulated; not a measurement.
{"formula": "CaZnO2", "space_group": "Pna2_1", "property": "point defect", "of": {"defect": "Ca on Zn's site"}, "method": {"name": "r²SCAN supercell at one k-point, searched from several starting structures in PBEsol, relaxed in VASP, given its energies by single points in our DFT code, corrected for its size, and set against HSE06's band edges", "program": "VASP 6.6.1 for the supercells' structures, with our DFT code for their energies, our DFT code for the band edges and the permittivity, and pydefect 0.10.1 for the correction", "known_error": "This sort of defect wasn't checked systematically, but donors' levels deeper than 0.1 eV were 0.4 eV from measured ones on average, and anion vacancies' 0.6 eV; formation energies were 0.5 eV off for Schottky and Frenkel pairs, nearly all in halides, and a like calculation of neutral oxygen vacancies was 0.8 eV off. All those tests but the oxygen vacancies' had VASP's energies for the supercells, and not our DFT code's. The cells weren't relaxed again in our DFT code, which would usually change the energies only slightly."}, "notes": ["Charges from +2 to −2 were calculated, in a supercell of 64 atoms whose images lie 10.3 Å apart. There, at one mean-value k-point, away from Γ, VASP relaxed 17 defect structures with PBEsol, and then, with r²SCAN, the best at each charge that the defect held. A relaxation stops, often at its first step in the second functional, once it is predicted to gain under 4 meV more in the first or 8 meV in the second, and that gain is counted. One that runs out of steps may have up to 50 meV left. The size correction (after Kumagai and Oba) uses a static permittivity of 7.2 to 11.1 by axis.", "An electron that might trap itself beside it wasn't sought. Only the nearest neighbours are listed, so longer bonds may be left out. HSE06 often makes so wide a gap too narrow, by a few tenths of an eV or, in the widest, by over 2 eV, so levels may lie further from one edge or both than is given, and one just inside the true gap may be missed. The edges' error also passes into the formation energies of charged states, and of those with a shallow or localised carrier.", "The remaining notes are on the crystal's structure and ground state.", "The gap in r²SCAN is typically 20 to 30% too narrow, by our tests."], "caution": "Some of these results are doubtful; see the notes after them.", "values": {"host_band_gap_eV": 3.84, "stable_charges": [0], "transition_levels": [], "formation_energy_with_fermi_level_at_valence_band_top_eV": {"0": 0.6}, "formation_energy_with_fermi_level_in_mid_gap_eV": 0.6, "growth_for_these_energies": {"favours_the_defect": "most", "chemical_potentials_from_elements_at_0_K_eV": {"Ca": -5.34, "Zn": -2.17}, "in_equilibrium_with": ["the phases into which the crystal would decompose, in its place", "solid CaO from the Materials Project", "solid ZnO from the Materials Project"]}}, "structure": {"cell": {"a": 6.136, "b": 7.158, "c": 5.151}, "sites": [["Ca", "4a", 0.1047, 0.1218, 0], ["Zn", "4a", 0.0729, 0.6293, 0.019], ["O", "4a", 0.047, 0.6073, 0.4016], ["O", "4a", 0.1031, 0.1405, 0.4508]], "relaxed_in": "r²SCAN", "starting_structure": "a calculated one from the Alexandria database"}, "ground_state": {"method": "r²SCAN", "program": "our DFT code", "energy_above_hull_meV_per_atom": 91, "magnetic_order": "none"}, "notes_on_the_results": {"notes": ["Aligned by the mean electrostatic potential, HSE06's valence-band top lies 0.80 eV below r²SCAN's, and its conduction-band bottom 0.34 eV above r²SCAN's, whose gap is 2.71 eV with the supercell's settings. Unless it is said below, a deep level stays put while those edges move, so its depth changes by that edge's shift.", "The formation energies and levels are from single points in our DFT code with r²SCAN, at the same k-point, on the structures that VASP relaxed: the perfect cell's and the defect's at charges of +2 and 0, and also as the trapped hole distorts it. The elements' energies are our DFT code's too, as the chemical potentials are. The structures, the spins, the orbitals that decide which states count and the relaxation that follows a capture are VASP's. So are r²SCAN's own gap and band edges above, and the energy by which the perfect crystal traps a carrier, which therefore compares only roughly with the energies here.", "At a charge of 0, it has 4 O at 2.18 to 2.25 Å, where Zn had 4 O at 1.94 to 2.02 Å, and lies 0.3 Å off the site. At a charge of +1 the defect has the localised hole. It is shared by two O, which close from 3.01 to 2.75 Å and hold 36% and 25% of its orbital.", "These energies put the crystal 91 meV per atom above its competing phases of other formulas, so it is taken as level with them, which narrows the chemical potentials' range or fixes them.", "The following capture's numbers are only for information, and aren't settled, since the energy of one of its two charges isn't. At a charge of +1 the defect can capture an electron from the conduction-band bottom, which frees 3.40 eV. The atoms then move, by 2.0 amu^½ Å in mass-weighted distance, and give 0.75 eV to phonons, so the emission peaks at 2.65 eV. Of that relaxation, 0.33 eV is the correction for the cell's size, mostly for the ions' polarisation beyond it. The motion and its forces are only those within the cell. By the forces that set off that motion, the phonons' mean energy is 59 meV, and so the Huang–Rhys factor is 13. That makes the band 0.50 eV wide at half its height in the cold, and 0.55 eV at 300 K. The two states' parabolas cross 2.3 eV up, which is the classical barrier to capture without light. Any error in HSE06's gap passes into these energies.", "A hole traps itself beside it by 0.45 eV, and in the perfect crystal by 0.40 eV, both by VASP, so the defect hardly binds it, and the energy and levels at a charge of +1 aren't counted.", "These numbers aren't settled, and are only for information. With the Fermi level at the valence-band top, the formation energy came out at 0.98 eV at a charge of +2 and 0.16 eV at +1. A localised carrier's energy is from an orbital of the distorted cell without it, and moves with its band edge from r²SCAN to HSE06. Counted from the valence-band top, the runs put the level (+1/0) at 0.44 eV.", "O₂ is taken as no richer than at 1000 K and 1 bar, and all else is at 0 K. No growth is in equilibrium with so unstable a crystal. Its own atoms' chemical potentials are on average 0.09 eV higher than those that are used, and one element's may be many times that, which would shift the formation energies, but not the levels.", "The remaining notes are on the crystal's structure and ground state.", "Another structure of this formula, one built by analogy with a form of SrZnO₂, in space group Pnma, lies 57 meV per atom below the crystal."]}, "run_times": {"this_property": ["Our DFT code, r²SCAN single point (16 atoms, 48 k-points): 12 s on 4 vCPUs (AMD EPYC).", "Our DFT code, HSE06 single point with band energies (16 atoms, 54 k-points, bands at 1 k-point): 81 s on 16 vCPUs (AMD EPYC).", "Our DFT code, r²SCAN single point with band energies (16 atoms, 96 k-points, bands at 4 k-points): 17 s on 4 vCPUs (AMD EPYC).", "Our DFT code, r²SCAN DFPT Γ-point phonons, permittivity and Born charges with their ground state (16 atoms, 72 k-points, further k-points of its own for the field's response): 51 s on 16 vCPUs (AMD EPYC).", "pydefect, finite-size charge corrections, 20 runs: 2 to 4 s each on 4 vCPUs, summing to 47 s.", "Our DFT code, r²SCAN single point, 4 runs (64 atoms, 1 k-point): from 27 s to 55 s on 4 vCPUs (Intel Xeon), summing to 3.1 min.", "Our DFT code, r²SCAN single point with band energies (16 atoms, 96 k-points, bands at 14 k-points): 37 s on 4 vCPUs (Intel Xeon).", "Its runs, timed or not, include those on the perfect crystal, and any on an element, but not those behind its hull of competing phases."]}}